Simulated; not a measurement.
{"film": "CoSi", "face": "CoSi(100)", "precursor": "Co(tmeda)Cl2", "co_reactants": ["Si2H6"], "abbreviations": {"tmeda": "tetramethylethylenediamine, C6H16N2"}, "about": "A calculated cycle of thermal atomic layer deposition (ALD), in growth on one face of the film itself, so it says nothing of nucleation on another material. Its values are calculated, and use a measurement only where they say so. The precursor and the process may never have been tried, and volatility wasn't calculated. * marks an adsorbed species, (g) a gas and (s) a solid. Formulas show which atoms are joined, and no multiple bonds.", "caveat": "In rev-vdW-DF2's tests of this slab with Cl, CO and an adatom, a finer k-mesh than the energies' moved an energy of adsorption by up to 0.008 eV (0.5%), a wider cell (where the site was the same) by 0.005 eV (0.3%), and more held layers by 0.01 eV (0.7%), where the percentages are of those energies' mean size. The clean slab has no moment in rev-vdW-DF2, but r²SCAN+rVV10 has a magnetic state that is 20 meV an atom lower, which isn't used.", "series": ["Thermal ALD on CoSi(100) with Si2H6, in which the metal's precursor changes", "Thermal ALD on CoSi(100) from Co(tmeda)Cl2, in which the co-reactant changes", "Thermal ALD from Co(tmeda)Cl2 and Si2H6, in which the film or its face changes"], "conditions": "Co(tmeda)Cl2 at 10 Pa for 2 s, then Si2H6 at 100 Pa for 10 s, each followed by 5 s in vacuum.", "method": {"slab": "The slab was cut from the crystal at rev-vdW-DF2's lattice (a = 4.419 Å), and is 7.5 Å thick, with its lowest 50% of atoms held and Co and Si outermost. In rev-vdW-DF2 it had the lowest surface energy, by only 1 to 3%, of 29 endings of 6 low-index faces that aren't polar, each in its smallest cell, at chemical potentials midway between those of the film's equilibria with its two neighbouring solids.", "dft": "Plane-wave PAW DFT in our DFT code. Each adsorbed fragment and each step was calculated alone on a slab about 11 to 14 Å wide. Learned potentials proposed poses and paths, and rev-vdW-DF2 gave the structures and the adsorbates' harmonic vibrations. r²SCAN+rVV10, optB88-vdW and RPBE are single points on those. optB88-vdW is close kin to rev-vdW-DF2, so their agreement shows little. RPBE has no dispersion, and can leave a molecule unbound on those structures, which acts as a false barrier to its landing, so its kinetics means little for bulky precursors. r²SCAN+rVV10 would make this slab a magnet, so for states with a moment it ran without spin, and rev-vdW-DF2's change with spin was added. ", "network": "The steps were listed by rule: the loss of each ligand, the scissions of small fragments, chosen transfers of H and of ligands, and the ways to volatile products. A step outside that list may be faster. A metal complex or silane that any of our cycles doses is taken only in the pose in which it lands, even where a step makes it on the face. Some have a form that is lower by 0.2 to about 2 eV, so such a step can be far too slow. A larger ligand breaks down only by the one or two routes that a rough search with the learned potential PET-MAD found easiest, and takes H in one order. That choice matters: for one Ru precursor, adding other cycles' carbon fragments cut the growth 7 to 600 times, and the precursor's own deposition thousands of times.", "rates": "Harmonic transition-state theory, on the adsorbates' own modes less a saddle's lowest, with those under 50 cm⁻¹ raised to that, and ideal gases with their full entropy. There's no tunnelling, and equivalent paths count once. Diffusion and a molecule's landing in its adsorbed state are assumed to have no barrier. An atom joins or leaves a solid, with no barrier, as a bare adatom. On a flat face a lone one usually lies well above the solid, so the last ligand may leave more easily at a real step or island. A metal atom can also do so with one of the face's O, as at a kink, and in a further run with one halogen. Either can give etching, which may or may not be real. Where DFT's layers of a compound film's own elements, or of Al or Zn, gather into islands, atoms also pass straight between those and the solids, which can speed etching as well as growth, though a step's values are a lone adatom's. Other atoms first have to leave theirs.", "simulation": "Our own mean-field rate equations, with 15 sites a nm² and nothing fitted to measurements, ran from the clean face for up to 100 cycles. Residues can go on building up for thousands, so even a growth that isn't marked as still changing may later fall, or stop. By-products never return, one with a metal, Si or B but no C or H leaves no faster than its vapour pressure in that functional allows (where it isn't also a reactant, and the calculated solids and 100 Pa of O2 can make it up; RPBE's is often many powers of ten above the others', and can give false etching), and the face keeps its structure. In a cycle, residues stay on top and block the face, and a solid that their chemical potentials favour is only noted. The precursor was also run by itself, on the steps that all its cycles on this face share, and once more with its metal's carbides, nitrides, oxides and phosphides free to grow and one atomic layer of the film within reach. Any carbon of its own can also become graphite, with no barrier, in a third such run, and in no other. In those three its own O, and its N except on a nitride, are crowded as its other fragments are. No other solid has a surface of its own, so the model can miss the growth of an oxide that ends a real window. The cycles ended sooner only where they repeated exactly, or were very slow to integrate. Any others are marked as still changing if their deposit varied by over 5% plus 0.005 atoms a nm² in the last 30, unless they swing. A swing's mean can depend on the time steps. The metal and each calculated compound of the film's two elements can grow, with no barrier to nucleation or to mixing, though a bare metal atom reaches a compound only through its pure solid, and one atomic layer of the earlier film can react in each cycle, or in the whole of a reactant's run by itself. Many windows rest on that depth. Si or B that nothing takes up stays adsorbed, so its dose limits itself by assumption. Bare foreign adatoms that are under 1e-20 a site name no solid, unless the face also holds islands of them, or bare carbon chains.", "crowding": "A fragment's binding weakens as in DFT's layers of it, or of one with the same two or more atoms other than H, and steeply beyond the densest, which a small cell can make too sharp for a large ligand. Any other, and NH3, is raised by the layer's spreading pressure times its van der Waals footprint, and if it's volatile by at most its binding. Any attraction in DFT's layers is left out, unless single atoms gather into islands. A gas with a calculated vapour pressure counts as volatile above 1e-4 Pa, a sharp switch that can itself start or stop the growth. Only this cycle's own layers lend their curves, so another cycle on this face may crowd the same fragment differently. A molecule that may lie on top of the layer takes almost no room, so one that evaporates slowly can pile up past a layer. A metal complex's saddle is raised as its reactants are, and any other by the mean of its two sides. There are no hydrogen bonds between unlike species, so NH3 and H2O are hindered too much. In 5678 of our rev-vdW-DF2 calculations of a fragment or a saddle in a layer of another, made after this rule was chosen, the mean rise was 0.52 eV, and 0.80 eV by this rule, whose mean error was 0.50 eV (77% of the rises' mean size). 40% of those layers were of O, CO, Cl or F, and 75% on pure metals. A full layer can jam, since a step's products need their whole size in it, which can give a false lack of growth. Growth can be very sensitive to those sizes: making one residue 7% smaller cut one cycle's a hundredfold, and giving fragments that differ only in H their own sizes, in place of one, moved some onsets by over 200 K, in several functionals alike. The model also assumes that H crowds only H, that bare metal atoms crowd only each other, that a co-reactant's own O, N, halogen, Si, B, Al or Zn species crowd only each other (but for O beside a halide or oxide precursor), and that all the rest crowd each other. In DFT's layers those groups do crowd each other. The assumption stands in for a real layer's defects and for reactions on top of it, so the groups' amounts can add up to more than a real face holds. One further run has a single group. Where a layer was calculated in two cells, and its lone fragment binds more strongly in the wider one than in the narrower, that gain is left out, as is any smaller repulsion."}, "checks_against_measurements": ["This model missed our pass mark against published processes (70% of each outcome right, and temperatures within 50 K, better than guessing their median and 75% in order). So did an earlier version, whose cases guided its changes. It ran at its own doses, on flat faces, and is fitted to no case, but wasn't built blind to any. Growth counted, self-limited or not, at any temperature that the paper tried, unless one foreign solid stayed favoured. The figures are rev-vdW-DF2's. Its new cases are too few for a pass. Of 6 processes that grew the metal, it grew it in 3, but all of those are just old cases with one more dose. In 6 that grew an oxide or a nitride, it grew no metal, but nothing else either. For 7 precursors, its temperatures of decomposition were a mean 219 K from the published ones (42% of the absolute temperature; +162 K with its sign), or 120 K (23%; +40 K) if their carbon can become graphite, against 85 K for guessing their median. Many of the published ones are only upper bounds, and one is disputed. On the old cases, which are no test of the changes, it grew the metal in 19 of the 24 that did (RPBE in 4, and rev-vdW-DF2 in 2 if every adsorbate crowds every other), and wrongly in 3 of the 11 that didn't. It was off by 78 K (16%; +58 K) in 18 lowest reported temperatures of growth, against 47 K for guessing, and by 267 K (50%; +255 K) in 8 of decomposition, or 126 K (24%; +37 K) with graphite, against 86 K. Temperatures outside 50 to 650 °C count as those ends, and without graphite 9 of the 15 precursors didn't decompose below 650 °C. Most of the processes that grew the metal burn the ligands of Ru, Rh or Ir, and none confirms the model's growth from a chloride, or of a silicide or an aluminide.", "Against the tabulated enthalpies of 26 whole reactions of 12 precursors (halides, carbonyls and RuO₄), for each molecule of precursor, the mean absolute error was 1.57 eV (47% of the mean size) in rev-vdW-DF2, 1.59 (47%) in r²SCAN+rVV10, 1.94 (57%) in optB88-vdW and 1.76 (52%) in RPBE. Every one was too far uphill in every method, so the methods' spread doesn't show this error. VASP repeated three of them in all but RPBE, and was a further 0.05 to 0.36 eV uphill (2% to 13% of the error). In rev-vdW-DF2, 93 differences between them of over 0.3 eV (5.1 on average) were 15% off, and 95% had the right sign. So rev-vdW-DF2 missed our pass mark (0.5 eV and 15%). For 3 that burn two precursors' ligands, the mean absolute error was 5.53 eV (8.9% of the mean size) in rev-vdW-DF2, 4.46 (7.1%) in r²SCAN+rVV10, 5.67 (9.1%) in optB88-vdW and 4.88 (7.8%) in RPBE. So rev-vdW-DF2 missed our pass mark (the same).", "Against 15 barriers of small molecules on Ru, Rh, Ir and NiAl, derived from measurements (three are those of functionals that match molecular beams, one of them RPBE), the mean absolute error was 0.41 eV (46% of the mean size) in rev-vdW-DF2, 0.50 (55%) in r²SCAN+rVV10, 0.35 (39%) in optB88-vdW and 0.16 (18%) in RPBE. On average rev-vdW-DF2 put the 7 from the gas 0.56 eV (77%) too low, the 5 splittings on the surface 0.29 eV (31%) too low and the 3 recombinations 0.28 eV (22%) too high. In rev-vdW-DF2, 29 differences between them of over 0.2 eV (0.87 on average) were 58% off, and 86% had the right sign. So rev-vdW-DF2 missed our pass mark (0.2 eV and 25%, with differences under 50% off and 85% right in sign). RPBE met it. Trends between faces are barely tested. No measured case had a halogen, a precursor or a large ligand, or was on Mo or a silicide.", "Against 9 binding energies of H, O and small molecules on Ru, Rh and Ir, derived from measurements, the mean absolute error was 0.33 eV (29% of the mean size) in rev-vdW-DF2, 0.49 (43%) in r²SCAN+rVV10, 0.33 (29%) in optB88-vdW and 0.29 (25%) in RPBE. In rev-vdW-DF2, all of them were too strong. RPBE's error is mostly that of NH₃ and two alkanes, which it binds too weakly or not at all. In rev-vdW-DF2, 7 differences between them of over 0.2 eV (0.61 on average) were 25% off, and 100% had the right sign. So rev-vdW-DF2 missed our pass mark (0.2 eV and 25%, with differences under 50% off and 85% right in sign). Trends between faces are barely tested. No measured case had a halogen, a precursor or a large ligand, or was on Mo or a compound."], "this_network": {"fragments": 82, "steps": {"with a saddle": 119, "with no saddle on their lowest proposed path": 2, "with an estimated top": 2, "dropped, since a fragment of theirs falls apart by itself": 1}, "layers": 18}, "how_steps_are_given": "Each functional's list is the reaction energy and the barrier (electronic, in eV), and log10 of the rate constant per second at 200, 300 and 400 °C. All are for the bare face, and count from reactants that lie apart, so crowding changes them. A rate is the constant times each reactant's coverage, and a landing's is for one site at its dose's pressure. The bonds and the prefactor are rev-vdW-DF2's, and the prefactor goes with the electronic barrier at 300 °C. The lists of fastest steps rank only scissions, chosen transfers and desorption, and not additions or most other reverse steps, which may be faster.", "cycle": {"simulation": "rev-vdW-DF2's at 275 °C", "outcome": "self-limited growth, off the film's composition, with solid C favoured; a dose converts or removes nearly all of the main solid within reach, so the amounts may depend on that assumed depth", "its last cycle's balance for each Co atom, to two figures, without traces but with side reactions, which an endless supply of gas can make huge": "Co(tmeda)Cl2(g) + 1.4 Si2H6(g) → CoSi2(s) + 0.97 tmeda(g) + 0.26 SiHCl3(g) + 0.59 SiCl2(g) + 0.05 HCN(g) + 4.3 H2(g)", "route": "One closed route along that cycle's net flows, for one unit of CoSi2. Others run beside it, so its net reaction needn't be the balance.", "net": {"reaction": "Co(tmeda)Cl2(g) + 3/2 Si2H6(g) → CoSi2(s) + tmeda(g) + SiCl2(g) + 9/2 H2(g)", "electronic energy, and free energy at 200, 300 and 400 °C with each gas at 1 bar, in eV": {"rev-vdW-DF2": [-1.56, -3.97, -4.4, -4.85], "r²SCAN+rVV10": [-0.25, -2.65, -3.09, -3.53], "optB88-vdW": [-1.03, -3.44, -3.87, -4.31], "RPBE": [-1.02, -3.43, -3.86, -4.31]}, "agreement": "The functionals agree on the sign at 300 °C, where they differ by up to 1.31 eV, or 34% of its mean size.", "by_other_methods": {"about": "Enthalpy at 298 K, partly from measurement. The gases and the solid's free atoms are in each method, in Gaussians, with rev-vdW-DF2's vibrations. The atoms condense by their elements' measured enthalpies of sublimation (CRC Handbook, 2000), and a compound forms from its elements in rev-vdW-DF2. It has no spin–orbit coupling, whose lowering of a heavy atom would put deposition further downhill. No rate or simulation uses it. Against the tabulated enthalpies of 12 reductions of gaseous halides and oxides by H₂, the mean absolute error was 0.46 eV (20% of the mean size) in ωB97M-V, 0.55 (23%) in ωB97M(2) and 0.35 (15%) in CCSD(T). So ωB97M-V missed our pass mark (0.5 eV and 15%). On the 26 reactions by which the slabs' methods were checked, the mean absolute error was 0.72 eV (21% of the mean size) in ωB97M-V, 0.85 (25%) in ωB97M(2) and 0.32 (9.4%) in CCSD(T). On the 3 that burn ligands, the mean absolute error was 1.68 eV (2.7% of the mean size) in ωB97M-V, 1.68 (2.7%) in ωB97M(2) and 0.32 (2.1%) in CCSD(T) (on the 1 that gave a value). No scored case had Rh or Ir. The double hybrid ωB97M(2) can break down on Ni and Co complexes: it gives 4.0 eV for Ni(CO)4 → Ni + 4 CO, over twice CCSD(T)'s 1.9. No scored case had Co.", "enthalpy_at_25_°C_eV": {"ωB97M-V": -0.82, "ωB97M(2)": -0.56}}}, "doses": [{"dose": "Co(tmeda)Cl2", "sum": "Co(tmeda)Cl2(g) + 2 Si* → CoSi(s) + tmeda(g) + SiCl2(g)", "steps": [{"step": "Co(tmeda)Cl2(g) → Co(tmeda)Cl2*", "rev-vdW-DF2": [-3.72, 0.0, 3.7, 3.7, 3.6], "r²SCAN+rVV10": [-3.18, 0.0, 3.7, 3.7, 3.6], "optB88-vdW": [-3.66, 0.0, 3.7, 3.7, 3.6], "RPBE": [-1.14, 0.0, 3.7, 3.7, 3.6]}, {"step": "Co(tmeda)Cl2* → CoCl2* + tmeda*", "note": "Its lowest proposed path only rose, with no saddle, so the barrier is a lower bound for that path.", "rev-vdW-DF2": [-0.19, 0.11, 12.3, 12.5, 12.6], "r²SCAN+rVV10": [-0.17, 0.16, 11.8, 12.0, 12.2], "optB88-vdW": [-0.14, 0.1, 12.5, 12.6, 12.7], "RPBE": [-0.18, 0.0, 13.0, 13.1, 13.1], "log10_prefactor": 13.5}, {"step": "tmeda* → tmeda(g)", "rev-vdW-DF2": [2.02, 2.02, -0.6, 2.9, 5.3], "r²SCAN+rVV10": [2.29, 2.29, -3.5, 0.5, 3.3], "optB88-vdW": [2.11, 2.11, -1.5, 2.1, 4.7], "RPBE": [0.14, 0.14, 13.0, 13.1, 13.1], "log10_prefactor": 20.7}, {"step": "CoCl2* → CoCl* + Cl*", "rev-vdW-DF2": [0.47, 0.65, 6.1, 7.3, 8.1], "r²SCAN+rVV10": [0.59, 0.76, 4.9, 6.3, 7.3], "optB88-vdW": [0.45, 0.64, 6.2, 7.4, 8.2], "RPBE": [0.29, 0.5, 7.6, 8.5, 9.2], "bonds_at_the_saddle": "Co–Cl 3.15 Å", "log10_prefactor": 13.0}, {"step": "CoCl* → Co* + Cl*", "rev-vdW-DF2": [0.78, 0.8, 4.3, 5.8, 6.8], "r²SCAN+rVV10": [0.9, 0.92, 3.1, 4.7, 5.9], "optB88-vdW": [0.78, 0.79, 4.4, 5.8, 6.9], "RPBE": [0.73, 0.74, 4.9, 6.3, 7.2], "bonds_at_the_saddle": "Co–Cl 3.19 Å", "log10_prefactor": 12.8}, {"step": "Co* → Co(s)", "note": "r²SCAN+rVV10's energy is left out, since the adatom's borrowed change with spin wouldn't cancel against the solid's own. That functional's simulation still uses it.", "reaction_energy_eV": {"rev-vdW-DF2": -1.12, "optB88-vdW": -1.08, "RPBE": -0.96}}, {"step": "1/2 Co(s) + Si* → 1/2 CoSi2(s)", "times": "2", "reaction_energy_eV": {"rev-vdW-DF2": -0.59, "r²SCAN+rVV10": -0.55, "optB88-vdW": -0.58, "RPBE": -0.57}}, {"step": "CoSi2(s) → CoSi(s) + Si*", "reaction_energy_eV": {"rev-vdW-DF2": 0.09, "r²SCAN+rVV10": 0.16, "optB88-vdW": 0.17, "RPBE": 0.09}}, {"step": "Cl* + Si* → SiCl*", "rev-vdW-DF2": [-0.03, 0.06, 11.9, 12.1, 12.1], "r²SCAN+rVV10": [0.03, 0.13, 11.2, 11.4, 11.6], "optB88-vdW": [-0.04, 0.05, 12.0, 12.1, 12.2], "RPBE": [0.03, 0.12, 11.3, 11.5, 11.7], "bonds_at_the_saddle": "Si–Cl 3.07 Å", "log10_prefactor": 12.6}, {"step": "SiCl* + Cl* → SiCl2*", "rev-vdW-DF2": [0.06, 0.29, 9.2, 9.8, 10.2], "r²SCAN+rVV10": [-0.01, 0.22, 10.1, 10.5, 10.8], "optB88-vdW": [0.06, 0.28, 9.3, 9.9, 10.2], "RPBE": [0.01, 0.2, 10.2, 10.6, 10.9], "bonds_at_the_saddle": "Cl–Si 3.58 Å", "log10_prefactor": 12.4}, {"step": "SiCl2* → SiCl2(g)", "rev-vdW-DF2": [2.42, 2.42, -7.8, -3.5, -0.5], "r²SCAN+rVV10": [2.89, 2.89, -12.8, -7.6, -4.0], "optB88-vdW": [2.29, 2.29, -6.4, -2.4, 0.5], "RPBE": [1.55, 1.55, 1.5, 4.1, 6.0], "log10_prefactor": 17.8}]}, {"dose": "Si2H6", "sum": "CoSi(s) + 3/2 Si2H6(g) → CoSi2(s) + 9/2 H2(g) + 2 Si*", "steps": [{"step": "Si2H6(g) → Si2H6*", "times": "3/2", "rev-vdW-DF2": [-2.26, 0.0, 5.0, 5.0, 4.9], "r²SCAN+rVV10": [-2.67, 0.0, 5.0, 5.0, 4.9], "optB88-vdW": [-2.06, 0.0, 5.0, 5.0, 4.9], "RPBE": [-1.33, 0.0, 5.0, 5.0, 4.9]}, {"step": "Si2H6* → SiH3SiH2* + H*, with no saddle by assumption", "times": "3/2", "note": "Many starts of Si2H6* fell apart as they relaxed on the learned potential PET-MAD, so the simulation lets it split and rejoin with no saddle, beside any path that has one. DFT didn't test that.", "reaction_energy_eV": {"rev-vdW-DF2": -0.5, "r²SCAN+rVV10": -0.54, "optB88-vdW": -0.39, "RPBE": -0.41}}, {"step": "SiH3SiH2* → SiH2* + SiH3*", "times": "3/2", "rev-vdW-DF2": [0.28, 0.36, 8.9, 9.6, 10.1], "r²SCAN+rVV10": [0.17, 0.31, 9.4, 10.0, 10.4], "optB88-vdW": [0.35, 0.35, 9.0, 9.6, 10.1], "RPBE": [0.38, 0.39, 8.6, 9.3, 9.8], "bonds_at_the_saddle": "Si–Si 3.16 Å", "log10_prefactor": 12.7}, {"step": "SiH3* → SiH2* + H*", "times": "3/2", "rev-vdW-DF2": [0.04, 0.2, 11.6, 11.9, 12.1], "r²SCAN+rVV10": [-0.02, 0.16, 12.1, 12.3, 12.5], "optB88-vdW": [0.09, 0.25, 11.1, 11.5, 11.8], "RPBE": [0.06, 0.18, 11.8, 12.1, 12.3], "bonds_at_the_saddle": "Si–H 2.28 Å", "log10_prefactor": 13.7}, {"step": "SiH2* → SiH* + H*", "times": "3", "rev-vdW-DF2": [0.24, 0.24, 11.4, 11.8, 12.0], "r²SCAN+rVV10": [0.4, 0.4, 9.8, 10.5, 11.0], "optB88-vdW": [0.25, 0.25, 11.4, 11.8, 12.0], "RPBE": [0.24, 0.24, 11.3, 11.7, 11.9], "bonds_at_the_saddle": "Si–H 2.51 Å", "log10_prefactor": 13.9}, {"step": "SiH* → Si* + H*", "times": "3", "rev-vdW-DF2": [-0.04, 0.01, 12.9, 12.9, 13.0], "r²SCAN+rVV10": [-0.05, 0.0, 13.0, 13.1, 13.1], "optB88-vdW": [-0.04, 0.03, 12.7, 12.8, 12.8], "RPBE": [-0.05, 0.02, 12.9, 12.9, 13.0], "bonds_at_the_saddle": "Si–H 2.17 Å", "log10_prefactor": 13.1}, {"step": "CoSi(s) + Si* → CoSi2(s)", "reaction_energy_eV": {"rev-vdW-DF2": -0.09, "r²SCAN+rVV10": -0.16, "optB88-vdW": -0.17, "RPBE": -0.09}}, {"step": "2 H* → H2*", "times": "9/2", "rev-vdW-DF2": [-0.21, 0.22, 11.6, 12.0, 12.3], "r²SCAN+rVV10": [-0.26, 0.16, 12.2, 12.5, 12.7], "optB88-vdW": [-0.2, 0.26, 11.1, 11.6, 11.9], "RPBE": [-0.21, 0.26, 11.1, 11.6, 11.9], "bonds_at_the_saddle": "H–H 1.97 Å", "log10_prefactor": 13.9}, {"step": "H2* → H2(g)", "times": "9/2", "rev-vdW-DF2": [0.66, 0.66, 8.5, 9.6, 10.3], "r²SCAN+rVV10": [0.83, 0.83, 6.6, 8.0, 9.0], "optB88-vdW": [0.59, 0.59, 9.2, 10.2, 10.8], "RPBE": [0.44, 0.44, 10.8, 11.5, 11.9], "log10_prefactor": 15.3}]}]}, "competing_reactions": {"fastest_steps_of_each_reactant_and_ligand": {"Co(tmeda)Cl2*": [{"step": "Co(tmeda)Cl2* → CoCl2* + tmeda*", "values": "as above"}, {"step": "Co(tmeda)Cl2* → Co(tmeda)Cl* + Cl*", "rev-vdW-DF2": [0.22, 0.22, 11.0, 11.5, 11.7], "r²SCAN+rVV10": [0.25, 0.25, 10.7, 11.2, 11.4], "optB88-vdW": [0.26, 0.26, 10.6, 11.2, 11.6], "RPBE": [0.07, 0.13, 11.3, 11.6, 11.7], "bonds_at_the_saddle": "Co–Cl 3.27 Å", "log10_prefactor": 13.4}, {"step": "Co(tmeda)Cl2* + Si* → Co(tmeda)Cl* + SiCl*", "rev-vdW-DF2": [0.19, 0.37, 8.8, 9.5, 10.0], "r²SCAN+rVV10": [0.28, 0.43, 8.2, 9.0, 9.6], "optB88-vdW": [0.22, 0.37, 8.8, 9.5, 10.0], "RPBE": [0.1, 0.3, 9.6, 10.2, 10.6], "bonds_at_the_saddle": "Co–Cl 3.67 Å, Cl–Si 2.16 Å", "log10_prefactor": 12.8}, {"step": "Co(tmeda)Cl2* → Co(tmeda)Cl2(g)", "rev-vdW-DF2": [3.72, 3.72, -17.7, -11.0, -6.3], "r²SCAN+rVV10": [3.18, 3.18, -12.0, -6.3, -2.3], "optB88-vdW": [3.66, 3.66, -17.1, -10.5, -5.9], "RPBE": [1.14, 1.14, 9.7, 11.6, 13.0], "log10_prefactor": 21.7}], "Si2H6*": [{"step": "Si2H6* → SiH3SiH2* + H*, with no saddle by assumption", "values": "as above"}, {"step": "Si2H6* → SiH3SiH2* + H*", "rev-vdW-DF2": [-0.5, 0.2, 11.2, 11.6, 11.8], "r²SCAN+rVV10": [-0.54, 0.21, 11.2, 11.5, 11.8], "optB88-vdW": [-0.39, 0.23, 11.0, 11.3, 11.6], "RPBE": [-0.41, 0.24, 10.9, 11.3, 11.5], "bonds_at_the_saddle": "Si–H 2.62 Å", "log10_prefactor": 13.4}, {"step": "Si2H6* → 2 SiH3*", "rev-vdW-DF2": [-0.26, 0.52, 6.7, 7.7, 8.4], "r²SCAN+rVV10": [-0.35, 0.61, 5.8, 6.9, 7.7], "optB88-vdW": [-0.13, 0.49, 7.0, 7.9, 8.5], "RPBE": [-0.09, 0.61, 5.7, 6.9, 7.6], "bonds_at_the_saddle": "Si–Si 3.40 Å", "log10_prefactor": 12.2}, {"step": "Si2H6* → Si2H6(g)", "rev-vdW-DF2": [2.26, 2.26, -6.6, -2.5, 0.3], "r²SCAN+rVV10": [2.67, 2.67, -11.0, -6.1, -2.7], "optB88-vdW": [2.06, 2.06, -4.4, -0.7, 1.9], "RPBE": [1.33, 1.33, 3.3, 5.6, 7.3], "log10_prefactor": 17.4}], "tmeda*": [{"step": "tmeda* → CH3N(CH2)CH2CH2N(CH3)CH3* + H*", "rev-vdW-DF2": [0.27, 0.78, 5.9, 7.1, 8.0], "r²SCAN+rVV10": [0.24, 0.77, 6.0, 7.2, 8.0], "optB88-vdW": [0.31, 0.88, 4.7, 6.2, 7.2], "RPBE": [0.29, 0.87, 4.9, 6.3, 7.3], "bonds_at_the_saddle": "C–H 1.52 Å", "log10_prefactor": 13.9}, {"step": "tmeda* → tmeda(g)", "values": "as above"}]}, "the_precursor_alone": {"about": "One dose and purge of the precursor on the clean face at 400 °C, in rev-vdW-DF2's simulation.", "gases_given_off_less_taken_up_per_nm2": {"Co(tmeda)Cl2(g)": -18, "tmeda(g)": 17, "SiCl4(g)": 7.3, "H2(g)": 5.3, "HCN(g)": 1.7, "C2H4(g)": 0.33, "C2H2(g)": 0.28}, "left_on_each_nm2": {"CoCl2*": 2.9, "C2*": 1.2, "Cl*": 0.23, "Co*": 0.12, "CN*": 0.069}, "one_of_its_routes": "Co(tmeda)Cl2(g) → CoCl2* + tmeda(g)", "steps": [{"step": "Co(tmeda)Cl2(g) → Co(tmeda)Cl2*", "values": "as above"}, {"step": "Co(tmeda)Cl2* → CoCl2* + tmeda*", "values": "as above"}, {"step": "tmeda* → tmeda(g)", "values": "as above"}]}, "by_thermodynamics": {"about": "Each reactant's most favourable overall reaction by itself or with the film, whatever its rate, among the calculated solids and this network's gases, by rev-vdW-DF2's free energy at 300 °C.", "Co(tmeda)Cl2": {"reaction": "5 CoSi(s) + Co(tmeda)Cl2(g) → 3 Co2Si(s) + 1/2 Si3N4(s) + 2 C(s) + 1/2 SiCl4(g) + 4 CH4(g)", "electronic energy, and free energy at 200, 300 and 400 °C with each gas at 1 bar, in eV": {"rev-vdW-DF2": [-5.23, -7.78, -8.22, -8.65], "r²SCAN+rVV10": [-5.0, -7.55, -7.98, -8.42], "optB88-vdW": [-5.68, -8.23, -8.67, -9.1], "RPBE": [-5.0, -7.55, -7.98, -8.42]}, "agreement": "The functionals agree on the sign at 300 °C, where they differ by up to 0.69 eV, or 8% of its mean size."}, "Si2H6": {"reaction": "2 CoSi(s) + Si2H6(g) → 2 CoSi2(s) + 3 H2(g)", "electronic energy, and free energy at 200, 300 and 400 °C with each gas at 1 bar, in eV": {"rev-vdW-DF2": [-0.91, -1.91, -2.09, -2.28], "r²SCAN+rVV10": [-0.98, -1.97, -2.16, -2.35], "optB88-vdW": [-0.77, -1.77, -1.95, -2.14], "RPBE": [-0.42, -1.42, -1.6, -1.79]}, "agreement": "The functionals agree on the sign at 300 °C, where they differ by up to 0.56 eV, or 29% of its mean size."}}, "decomposition_in_the_gas": {"method": "Single points in Gaussian bases in our DFT code, on PBE0-D3(BJ) structures, for the single steps that a search with the learned potential OrbMol-v2 found likeliest. Saddles have transition-state theory's rates, and bonds that break without one a ceiling, from rejoining at every collision. The rates are for 10 Pa of the vapour in 100 Pa of N2, and are forward ones alone, so less is lost where the products rejoin. Surfaces, chains and routes of several steps aren't counted, and can be far faster. Against 5 measured rates of silanes' and aluminium alkyls' eliminations at high pressure, the rates were off by a mean factor of 18.1 in ωB97M-V, 19.8 in PBE0-D3(BJ) and 86.0 in r²SCAN-D4. As free-energy barriers, in ωB97M-V, 8 differences between them of over 0.2 eV (0.68 on average) were 29% off, and 100% had the right sign. So ωB97M-V missed our pass mark (tenfold, with differences under 50% off and 85% right in sign). No transition metal's rate was checked, nor the slowing at low pressure. These rates aren't in the simulation.", "Co(tmeda)Cl2": {"fastest_at_400_°C": "Co(tmeda)Cl2 → CoCl2 + tmeda", "doubts": ["Some of these results are doubtful; see the notes after them."], "log10 of a ceiling on the calculated channels' forward rate per second at 200, 300 and 400 °C": {"ωB97M-V": [-4.8, -0.8, 2.1], "PBE0-D3(BJ)": [-4.5, -0.5, 2.3], "r²SCAN-D4": [-4.4, -0.4, 2.4], "ωB97M(2)": [-6.2, -1.9, 1.1], "CCSD(T)": [-8.2, -3.5, -0.3]}, "notes_on_the_results": {"doubts": ["ωB97M-V's energy of Co(tmeda)Cl2 → CoCl2 + tmeda is 30 kJ/mol below CCSD(T)'s 259 (both electronic), so the main value is unsure."]}}, "Si2H6": {"fastest_at_400_°C": "Si2H6 → SiH4 + SiH2", "doubts": ["Some of these results are doubtful; see the notes after them."], "log10 of the calculated channels' forward rate per second at 200, 300 and 400 °C": {"ωB97M-V": [-7.6, -3.8, -1.2], "PBE0-D3(BJ)": [-9.8, -5.4, -2.5], "r²SCAN-D4": [-9.9, -5.5, -2.6], "ωB97M(2)": [-8.0, -4.1, -1.5], "CCSD(T)": [-8.0, -4.1, -1.5]}, "notes_on_the_results": {"doubts": ["This molecule is one of the check's. At 327 °C and high pressure, ωB97M-V's rate for single molecules is 25 times too fast."]}}}}, "simulated_growth": {"about": "Simulated every 25 °C. Growth is the metal's atoms a nm² in the last cycle, and counts from 0.15. It's unlimited, as in chemical vapour deposition, if it's over 30 or if a dose of the precursor by itself still deposits over a quarter as much after 200 to 1,900 s of it, on the shared steps, which lack any traps or routes that this cycle's add. That deposit may then still be changing, by tenfold or more. What one reactant deposits otherwise is named at about that share, and etching is a net loss of the metal. Such rates assume an endless supply of gas. Self-limited growth needn't be saturated, since the cycle may clear the residues that stop a reactant by itself. A window is where growth is self-limited, the metal's share of the deposit is within 9 at.% of the film's, the precursor doesn't go on depositing with its residues, and no foreign solid is named. One is named only if it's favoured at the end of every dose (in unlimited growth, of the precursor's), among the elements and the incomplete set of compounds, nearly all binary, that were calculated. The face also has to hold over one atom a nm² of each of its foreign elements, even if only in whole ligands, so a solid may be favoured within a window too. Of several, the one that gains most for each of its atoms is named, though another may be more stable. All four functionals put every checked deposition from a halide, a carbonyl or RuO4 too far uphill, by about half of its enthalpy's mean size, so a lack of growth, or etching, may be false even where they agree.", "doubt": "Any metal from the precursor by itself grows at this compound face's rates, though it would soon cover the face, so such growth may be false. As the precursor lands, a ligand already lets go of much of its hold on the metal, so its binding includes that, and its first barriers aren't those of the whole molecule. Whether a search finds such a form is partly chance, and can make similar precursors' binding differ by over 2 eV. The precursor's carbon has no sink in the model's main runs, so any that stays shuts the face, and limits the growth by assumption. A lack of deposition by the precursor alone, or a window's upper end, is therefore no sign that it's stable. In the other limit, if its carbon can also become graphite with no barrier, which may be too easy, the precursor alone first goes on depositing at 525 °C in rev-vdW-DF2. Only bare C atoms and chains become graphite, so any other fragments can jam the face, and delay that by over 100 K. Whether the film grows up to 400 °C in rev-vdW-DF2 is reversed if a metal atom can join or leave the film with one halogen, as at a kink. In rev-vdW-DF2 at 250 to 400 °C a dose converts or removes nearly all of the main solid in the one layer within reach, so with a deeper reach it might go on.", "rev-vdW-DF2": {"outcomes": {"50 to 125 °C": "no growth of CoSi", "150 to 175 °C": "self-limited growth, off the film's composition", "200 to 225 °C": "self-limited growth, off the film's composition, with solid C favoured", "250 to 375 °C": "self-limited growth, off the film's composition, with solid C favoured; a dose converts or removes nearly all of the main solid within reach, so the amounts may depend on that assumed depth", "400 to 650 °C": "unlimited growth, off the film's composition, with solid C favoured; a dose converts or removes nearly all of the main solid within reach, so the amounts may depend on that assumed depth"}, "°C": [100, 150, 200, 250, 300, 350, 400], "Co in a cycle": [0.014, 0.88, 8.7, 22, 38], "Si in a cycle": [0.029, 1.8, 17, 30, 45, 77], "Co from the precursor alone, with no sink for its carbon": [0, 0.019, 0.018, 0.01, 0, 0, 0], "Co from the precursor alone, if its residues can form solids, and its carbon graphite, with no barrier": [0, 0.018, 0.019, 0.012, 0, 0, 0], "C left in broken ligands by its first dose": [0.14, 1.1, 2.1, 2.3, 2.4, 2.5], "at_125_°C_where_the_cycles_give_no_growth": {"left_on_each_nm2": {"CoCl2*": 3.6, "Cl*": 0.12}, "most_limiting_step": "CoCl* → Co* + Cl*, in the dose and purge of Si2H6. Its barrier on the bare face is 0.80 eV. Made ten times faster both ways, it raises the growth a few cycles later from 0.12 to 0.46, the most of 12 tried that pile up no residue. Over the last 20 of 200 more cycles the mean growth is 0.46 with that haste, and 0.12 without. It makes a bare adatom, which real growth may not need."}}, "r²SCAN+rVV10": {"°C": [100, 150, 200, 250, 300, 350, 400], "Co in a cycle": [0, 0], "Si in a cycle": [0], "Co from the precursor alone, with no sink for its carbon": [0, 0, 0.0057, 0.02, 0.025, 0, 0.0061], "Co from the precursor alone, if its residues can form solids, and its carbon graphite, with no barrier": [0, 0, 0.0057, 0.02, 0.025, 0, 0.0076], "C left in broken ligands by its first dose": [0.46, 0.54, 1.1, 1.3, 1.8, 2.5, 3.3], "at_175_°C_where_the_cycles_give_no_growth": {"left_on_each_nm2": {"CoCl2*": 3.6, "C2*": 0.2}, "most_limiting_step": "CoCl* → Co* + Cl*, in the dose and purge of Si2H6. Its barrier on the bare face is 0.92 eV. Made ten times faster both ways, it raises the growth a few cycles later from 0.028 to 0.088, the most of 12 tried that pile up no residue. Over the last 20 of 200 more cycles the mean growth is 0.088 with that haste, and 0.028 without. It makes a bare adatom, which real growth may not need."}}, "optB88-vdW": {"outcomes": {"50 to 100 °C": "no growth of CoSi", "125 to 225 °C": "self-limited growth, off the film's composition", "250 to 350 °C": "self-limited growth, off the film's composition, with solid C favoured; a dose converts or removes nearly all of the main solid within reach, so the amounts may depend on that assumed depth", "375 to 650 °C": "unlimited growth, off the film's composition, with solid C favoured; a dose converts or removes nearly all of the main solid within reach, so the amounts may depend on that assumed depth"}, "°C": [100, 150, 200, 250, 300, 350, 400], "Co in a cycle": [0.034, 1.7, 8.8, 20, 27, 40], "Si in a cycle": [0.068, 3.3, 18, 29, 40, 54, 81], "Co from the precursor alone, with no sink for its carbon": [0, 0, 0.011, 0.011, 0, 0, 0], "Co from the precursor alone, if its residues can form solids, and its carbon graphite, with no barrier": [0, 0, 0.01, 0.0098, 0, 0, 0], "C left in broken ligands by its first dose": [0.0058, 0.12, 1.2, 1.7, 1.9, 1.8, 1.6], "at_100_°C_where_the_cycles_give_no_growth": {"left_on_each_nm2": {"Si*": 13, "CoCl2*": 3.7}, "most_limiting_step": "CoCl* → Co* + Cl*, in the dose and purge of Si2H6. Its barrier on the bare face is 0.79 eV. Made ten times faster both ways, it raises the growth a few cycles later from 0.034 to 0.11, the most of 13 tried that pile up no residue. Over the last 20 of 200 more cycles the mean growth is 0.11 with that haste, and 0.034 without. It makes a bare adatom, which real growth may not need."}}, "RPBE": {"outcomes": {"50 to 125 °C": "self-limited growth, off the film's composition", "150 to 650 °C": "self-limited growth, off the film's composition; a dose converts or removes nearly all of the main solid within reach, so the amounts may depend on that assumed depth"}, "°C": [100, 150, 200, 250, 300, 350, 400], "Co in a cycle": [6.8, 13, 13, 16], "Si in a cycle": [26, 25, 23, 24, 30, 33], "Co from the precursor alone, with no sink for its carbon": [0, 0, 0, 0, 0.01, 0, 0], "Co from the precursor alone, if its residues can form solids, and its carbon graphite, with no barrier": [0, 0, 0, 0, 0.01, 0, 0], "C left in broken ligands by its first dose": [0, 0, 0, 0, 0, 0, 0]}, "rev-vdW-DF2, if every adsorbate crowds every other": {"50 to 500 °C": "no growth of CoSi", "525 to 650 °C": "no growth of CoSi; the precursor by itself deposits more if its residues can form Co3C (which is unstable to its elements at 300 °C, and so stands for an impure film)"}, "rev-vdW-DF2, if a metal atom can join or leave the film with one halogen, as at a kink": {"75 to 125 °C": "self-limited growth, off the film's composition", "150 °C": "self-limited growth, off the film's composition, with solid C favoured", "175 to 375 °C": "self-limited growth, off the film's composition, with solid C favoured; a dose converts or removes nearly all of the main solid within reach, so the amounts may depend on that assumed depth", "400 to 650 °C": "unlimited growth, off the film's composition, with solid C favoured; a dose converts or removes nearly all of the main solid within reach, so the amounts may depend on that assumed depth"}}, "one_simulated_cycle": {"about": "Cycle 33 of rev-vdW-DF2's simulation at 275 °C, on each nm². Only the largest amounts are given.", "doses": [{"dose": "Co(tmeda)Cl2", "gases_given_off_less_taken_up": {"Co(tmeda)Cl2(g)": -14, "tmeda(g)": 14, "SiCl2(g)": 3.7, "SiHCl3(g)": 2.2, "H2(g)": 0.61, "C2H2(g)": 0.5, "HCN(g)": 0.3}, "left_after_its_purge": {"SiCl3*": 3.3, "CoCl2*": 2.2, "C2*": 1.2, "Cl*": 0.71, "CHNC*": 0.19, "CN*": 0.19}, "change_in_solids": {"CoSi(s)": 15, "CoSi2(s)": -5.0, "Co2Si(s)": 1.2}}, {"dose": "Si2H6", "gases_given_off_less_taken_up": {"H2(g)": 60, "Si2H6(g)": -20, "SiCl2(g)": 4.7, "SiHCl3(g)": 1.5, "HCN(g)": 0.41, "C2H4(g)": 0.027, "HCl(g)": 0.02}, "left_after_its_purge": {"Si*": 15, "C2*": 1.3, "Cl*": 1.2}, "change_in_solids": {"CoSi2(s)": 19, "CoSi(s)": -15, "Co2Si(s)": -1.2}}]}, "simulated_window_up_to_400_°C": {"rev-vdW-DF2": "none", "r²SCAN+rVV10": "none", "optB88-vdW": "none", "RPBE": "none", "agreement": "No functional has one.", "rev-vdW-DF2, if every adsorbate crowds every other": "none", "rev-vdW-DF2, if a metal atom can join or leave the film with one halogen, as at a kink": "50 °C", "self-limited growth, without the window's other conditions": {"rev-vdW-DF2": "150 to 375 °C", "r²SCAN+rVV10": "200 to 400 °C", "optB88-vdW": "125 to 350 °C", "RPBE": "50 to 400 °C"}}}